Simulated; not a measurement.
{"formula": "SiC", "space_group": "P6_3mc", "property": "point defect", "of": {"defect": "K on Si's site", "site": ["Si", "2a", 0, 0, 0]}, "method": {"name": "r²SCAN supercell at one k-point, searched from several starting structures in PBEsol, corrected for its size, and set against HSE06's band edges, with the energies of the states that are stable or nearly so from a larger supercell of 184 atoms", "program": "VASP 6.6.1, with our DFT code for the band edges and the permittivity, and pydefect 0.10.1 for the correction", "known_error": "This sort of defect wasn't checked systematically, but donors' levels deeper than 0.1 eV were 0.4 eV from measured ones on average, and anion vacancies' 0.6 eV; formation energies were 0.5 eV off for Schottky and Frenkel pairs, nearly all in halides, and a like calculation of neutral oxygen vacancies was 0.8 eV off; those tests had no larger supercell."}, "notes": ["The remaining notes are on the crystal's structure and ground state.", "A crystal with this formula and space group has been made, but this one began from another, predicted structure, and needn't have the same arrangement of atoms.", "The gap in r²SCAN is typically 20 to 30% too narrow, by our tests."], "caution": "Some of these results are doubtful; see the notes after them.", "values": {"host_band_gap_eV": 3.14, "stable_charges": [1, 0, -1, -2, -3], "transition_levels": [{"charges": "+1/0", "above_valence_band_eV": 1.27, "below_conduction_band_eV": 1.87}, {"charges": "0/-1", "above_valence_band_eV": 1.88, "below_conduction_band_eV": 1.26}, {"charges": "-1/-2", "above_valence_band_eV": 2.23, "below_conduction_band_eV": 0.91}, {"charges": "-2/-3", "above_valence_band_eV": 2.63, "below_conduction_band_eV": 0.52}], "formation_energy_with_fermi_level_at_valence_band_top_eV": {"+1": 7.95, "0": 9.22, "-1": 11.1, "-2": 13.34, "-3": 15.96}, "formation_energy_with_fermi_level_in_mid_gap_eV": 9.22, "growth_for_these_energies": {"favours_the_defect": "most", "chemical_potentials_from_elements_at_0_K_eV": {"K": 0.0, "Si": -0.54}, "in_equilibrium_with": ["elemental K", "solid KC₈ from the Materials Project"]}, "unpaired_electrons": {"+1": null, "0": 3, "-1": 2, "-2": 1, "-3": 0}, "capture_of_a_carrier": {"charge_before": 1, "captures": "electron", "zero_phonon_line_eV": 1.87, "relaxation_energy_eV": 0.21, "mean_phonon_energy_meV": 86, "huang_rhys_factor": 2.4, "classical_barrier_to_nonradiative_capture_eV": 3.29, "emission_peak_if_radiative_eV": 1.66, "emission_width_at_300_K_eV": 0.33}}, "structure": {"cell": {"a": 3.078, "c": 10.076}, "sites": [["Si", "2a", 0, 0, 0], ["Si", "2b", "1/3", "2/3", 0.2501], ["C", "2a", 0, 0, 0.1874], ["C", "2b", "1/3", "2/3", 0.4381]], "relaxed_in": "r²SCAN", "starting_structure": "a calculated one from the Alexandria database"}, "ground_state": {"method": "r²SCAN", "program": "our DFT code", "energy_above_hull_meV_per_atom": 0, "magnetic_order": "none"}, "notes_on_the_results": {"notes": ["Charges from +3 to −3 were calculated, in a supercell of 96 atoms whose images lie 10.1 Å apart. There, at one mean-value k-point, away from Γ, VASP relaxed 63 defect structures with PBEsol, and then, with r²SCAN, the best at each charge that the defect held. A relaxation stops, often at its first step in the second functional, once it is predicted to gain under 4 meV more in the first or 8 meV in the second, and that gain is counted. One that runs out of steps may have up to 50 meV left. The size correction (after Kumagai and Oba) uses a static permittivity of 9.8 to 10.4 by axis. Each of two sites of Si had its own search through the charges. The numbers here are for the site Si1, on which the defect costs least in r²SCAN, to within 0.05 eV, at a charge of 0.", "Aligned by the mean electrostatic potential, HSE06's valence-band top lies 0.49 eV below r²SCAN's, and its conduction-band bottom 0.04 eV above r²SCAN's, whose gap is 2.61 eV with the supercell's settings. Unless it is said below, a deep level stays put while those edges move, so its depth changes by that edge's shift.", "With r²SCAN, VASP also relaxed the states that are stable or nearly so in a larger supercell, of 184 atoms whose images lie 13.0 Å apart, and corrected them likewise. That changed their energies by −0.07 eV at +1, −0.08 eV at 0, −0.13 eV at −1, −0.23 eV at −2 and −0.45 eV at −3. The results include those changes, while the structures, the relaxation that follows a capture and any other state's energy are the first cell's. Counting from the valence-band top, the first cell alone gave (+1/0) at 1.28 eV; (0/−1) at 1.93 eV; (−1/−2) at 2.33 eV; (−2/−3) at 2.85 eV. A still larger cell might move (−2/−3) by up to as much again, either way.", "At a charge of −3, it has 4 C at 2.38 Å, where Si had 4 C at 1.88 Å. At a charge of −2, with one unpaired electron and 70% of the atoms' spin on one C and one K, it has 4 C at 2.31 to 2.40 Å, where Si had 4 C at 1.88 Å. At a charge of −1, with two unpaired electrons and 74% of the atoms' spin on three C and one K, it has 4 C at 2.34 to 2.41 Å, where Si had 4 C at 1.88 Å. At a charge of 0, with three unpaired electrons and 74% of the atoms' spin on one K and four C, it has 4 C at 2.36 Å, where Si had 4 C at 1.88 Å. At a charge of +1, with two unpaired electrons and 75% of the atoms' spin on four C and one K, it has 4 C at 2.37 Å, where Si had 4 C at 1.88 Å.", "At a charge of +1 the defect can capture an electron from the conduction-band bottom, which frees 1.87 eV. The atoms then move, by 0.5 amu^½ Å in mass-weighted distance, and give 0.21 eV to phonons, so the emission peaks at 1.66 eV. Of that relaxation, 0.09 eV is the correction for the cell's size, mostly for the ions' polarisation beyond it. The motion and its forces are only those within the cell. By the forces that set off that motion, the phonons' mean energy is 86 meV, and so the Huang–Rhys factor is 2.4. That makes the band 0.32 eV wide at half its height in the cold, and 0.33 eV at 300 K. The two states' parabolas cross 3.3 eV up, which is the classical barrier to capture without light. Any error in HSE06's gap passes into these energies. Stiff modes rule the phonons' mean energy, so the Huang–Rhys factor is a lower bound. In our tests in GaN, this method's emission peaks were 0.15 to 0.9 eV too low.", "The spin isn't settled, since in the first supercell, with four unpaired electrons the charge of +1 lies only about 0.05 eV higher than with two.", "The levels on the other site are only for information, and are from r²SCAN's energies in the first supercell, counted from HSE06's valence-band top. On Si2 it costs 0.28 eV more in mid-gap, and has (+1/0) at 1.41 eV; (0/−1) at 2.03 eV; (−1/−2) at 2.57 eV.", "These numbers aren't settled, and are only for information. With the Fermi level at the valence-band top, the formation energy came out at 10.06 eV at a charge of +3 and 9.16 eV at +2.", "The supercell's shape and volume were held, and the strain around this K reaches its images, so the formation energies may be too high or too low.", "The size correction reaches 2.2 eV in the first supercell, so the energy at a charge of −3 is less sure. Each charge's spin was chosen at a k-point that splits degenerate levels, and in PBEsol unless another came close there, so a higher one may be the true one. Only the nearest neighbours are listed, so longer bonds may be left out. An element's sites are numbered in the order in which the structure lists them. HSE06 often makes so wide a gap too narrow, by a few tenths of an eV or, in the widest, by over 2 eV, so levels may lie further from one edge or both than is given, and one just inside the true gap may be missed. The edges' error also passes into the formation energies of charged states, and of those with a shallow or localised carrier.", "The functionals r²SCAN, HSE06 and DD-RSH-CAM agree that this defect can turn positive (a donor level) or negative (an acceptor level), and that it is stable at a charge of +1, 0, −1, −2 and −3. A level counts here however deep it is, and needn't dope the crystal. Of the levels that can be compared, (0/−1) differs most: r²SCAN, HSE06 and DD-RSH-CAM put it 60%, 54% and 57% of the way up their gaps, and differ by 6% of the gap. These results aren't independent: each hybrid starts from r²SCAN's structures and spins and tries no other charge, and r²SCAN takes HSE06's band edges.", "Across a series of dopants on Si's site in this crystal, r²SCAN, HSE06 and DD-RSH-CAM agree on the trend of the levels that all three give as values. Among 8 dopants, 39 pairs of those levels have the same charges and lie at least 5% of the gap apart in some functional, and all three put 39 of these pairs in the same order. That leaves out any level that one of them doesn't settle, on which they may agree less. On whether a dopant can turn positive, negative, both or neither anywhere in the gap, they agree for 6 of the 8 whose stable charges all three give."]}, "run_times": {"this_property": ["Our DFT code, r²SCAN single point (8 atoms, 192 k-points): 10 s on 4 vCPUs (Intel Xeon).", "Our DFT code, HSE06 single point with band energies (8 atoms, 192 k-points, bands at 2 k-points): 10 s on 16 vCPUs (Intel Xeon).", "Our DFT code, r²SCAN single point with band energies (8 atoms, 300 k-points, bands at 4 k-points): 7 s on 4 vCPUs (Intel Xeon).", "Our DFT code, r²SCAN DFPT Γ-point phonons, permittivity and Born charges with their ground state (8 atoms, 192 k-points, further k-points of its own for the field's response): 13 s on 16 vCPUs (Intel Xeon).", "pydefect, finite-size charge corrections, 76 runs: 1 to 7 s each on 4 vCPUs (AMD EPYC), summing to 3.2 min.", "Its runs, timed or not, include those on the perfect crystal, and any on an element, but not those behind its hull of competing phases."]}}